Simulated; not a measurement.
{"formula": "CeYO2I2", "space_group": "P4mm", "property": "relaxed structure and formation energy", "method": {"name": "r²SCAN+rVV10", "program": "dft", "known_error": "On layered crystals in our tests, it missed measured formation enthalpies by 0.08 eV per atom and volumes by 1.9% on average. Its competing phases and elements may have used any of our builds. Put on one zero, their energies agreed within 0.13 meV per atom in nine of ten, but about one magnetic run in fifty ended in another state."}, "notes": ["A learned potential took the relaxation's first steps, and DFT finished it. No distortion of lower symmetry was looked for, except any that an order of spins or orbitals brings, so the crystal may be unstable against one.", "The values with spin–orbit coupling rest on a further run, with no atom moved and the spins started along c. All the others leave it out.", "The hull is built from a list of measured and predicted phases of these elements, in the same method. Most of those were relaxed by a learned potential and then loosely by DFT, which in a few left the potential's cell as it was.", "In our tests the cohesive energies of 22 transition metals missed by 0.4 eV per atom on average, and a compound carries its elements' errors in proportion.", "A label such as I1 counts that element's sites, in the structure's order.", "Our list of phases has no other structure of this formula, so none was compared.", "r²SCAN leaves the 4f electron of trivalent Ce at the Fermi level, which can make an insulator a metal. A partly filled 4f shell has several states in r²SCAN, and a calculation can end in one that is up to 0.1 eV per atom above the lowest.", "Its gap is called direct or indirect in the zone of the magnetic cell, which is twice as large as the crystal's primitive cell and folds its bands.", "Beside the open 4f shell of trivalent Ce, Eu or Yb, the gap in r²SCAN+rVV10 usually opens at the 4f levels, and was 4 to 8 times too narrow in our tests on five oxides.", "r²SCAN+rVV10 can choose the wrong magnetic order, or give one to a crystal that really has none.", "The moment on Ce is the spin alone, without the orbital moment, which opposes the spin and is usually larger."], "caution": "Some of these results are doubtful; see the notes after them.", "values": {"formation_energy_eV_per_atom": -3.006, "energy_above_hull_meV_per_atom": 14, "cohesive_energy_eV_per_atom": 5.89, "band_gap_eV": 0.77, "gap_is_direct": true, "least_direct_gap_eV": 0.77, "density_g_per_cm3": 5.78, "volume_Å3_per_atom": 24.65, "magnetic_order": "antiferromagnetic", "kind_of_order_is_decided_in_this_method": false, "net_moment_μB_per_formula_unit": 0.0, "formation_energy_with_spin_orbit_eV_per_atom": -2.996, "band_gap_with_spin_orbit_eV": 0.74, "dimensions_of_bonding": 2, "is_polar": true, "nearest_neighbours_Å": {"Y–O": 2.26, "Ce–O": 2.34, "Y–I": 3.4, "Ce–I": 3.41}, "neighbours": {"Ce": "4 O at 2.34 Å and 4 I at 3.41 Å [CeO₄I₄ square antiprism; 1 more I at 4.14 Å]", "Y": "4 O at 2.26 Å and 4 I at 3.40 Å [YO₄I₄ square antiprism; 1 more I at 4.15 Å]", "O": "2 Y at 2.26 Å and 2 Ce at 2.34 Å", "I1": "4 Y at 3.40 Å", "I2": "4 Ce at 3.41 Å"}, "shortest_distances_of_other_pairs_Å": {"Ce–Y": 3.63}, "lowest_mixture_of_other_formulas": [{"formula": "CeOI", "space_group": "P4/nmm", "share_of_atoms": 0.5, "formation_energy_eV_per_atom": -2.994, "structure_is_by_analogy": true}, {"formula": "YOI", "space_group": "P4/nmm", "share_of_atoms": 0.5, "formation_energy_eV_per_atom": -3.046, "structure_is_from": "the Materials Project"}], "energy_above_that_mixture_meV_per_atom": 14}, "structure": {"cell": {"a": 4.011, "c": 9.192}, "sites": [["Ce", "1a", 0, 0, 0], ["Y", "1b", 0.5, 0.5, 0.2459], ["O", "2c", 0.5, 0, 0.132], ["I", "1a", 0, 0, 0.4502], ["I", "1b", 0.5, 0.5, 0.7944]], "relaxed_in": "r²SCAN+rVV10", "before_relaxation": {"source": "a calculated one from the Open Quantum Materials Database", "space_group": "P4mm", "cell": {"a": 4.043, "c": 9.277}, "sites": [["Ce", "1a", 0, 0, 0], ["Y", "1b", 0.5, 0.5, 0.2479], ["O", "2c", 0.5, 0, 0.1347], ["I", "1a", 0, 0, 0.4545], ["I", "1b", 0.5, 0.5, 0.7927]]}}, "notes_on_the_results": {"notes": ["Through its 4 O and 4 I, Ce shares faces with 4 Ce, edges with 4 Y, and corners with 4 Ce. Through its 4 O and 4 I, Y shares faces with 4 Y, edges with 4 Ce, and corners with 4 Y.", "The strongest bonds, judged by their lengths, form layers, and the shortest contact between those is I–I at 4.25 Å.", "The formation energy is relative to fcc Ce, hcp Y (ferromagnetic in r²SCAN+rVV10, unlike the real metal; the moments lower that metal by about 40 meV per Y atom), O₂ molecules and solid I₂.", "The magnetic order is undecided, since the lowest states are too close to rank with confidence."]}, "run_times": {"relaxation_and_ground_state": ["The learned potential PET-MAD, first guess at the structure, which DFT may not use (6 atoms): 9 s on 4 vCPUs (AMD EPYC).", "r²SCAN+rVV10 single point, 20 runs (spin-polarised): from 25 s (6 atoms, 128 k-points, light settings) to 2.6 min (12 atoms, 64 k-points, light settings) on 4 vCPUs (Intel Xeon), summing to 21 min.", "r²SCAN+rVV10 single point, 2 runs (12 atoms, 128 k-points, spin-polarised): 37 to 39 s each on 16 vCPUs (Intel Xeon).", "r²SCAN+rVV10 relaxation, 6 runs (spin-polarised): from 29 s (6 atoms, 576 k-points, 2 steps) to 2.3 min (12 atoms, 64 k-points, 9 steps) on 16 vCPUs, summing to 7.6 min.", "r²SCAN+rVV10 single point (6 atoms, 128 k-points, light settings): 7 s on 4 vCPUs (Intel Xeon).", "r²SCAN+rVV10 single point with band energies, 2 runs (12 atoms, 128 k-points, spin-polarised): 36 s (bands at 8 k-points) and 69 s (bands at 100 k-points) on 16 vCPUs (Intel Xeon).", "r²SCAN+rVV10 single point with band energies (12 atoms, 36 k-points, bands at 11 k-points, spin-polarised): 64 s on 4 vCPUs (Intel Xeon).", "r²SCAN+rVV10+SOC single point with band energies (12 atoms, 36 k-points, bands at 11 k-points): 1.8 min on 16 vCPUs (Intel Xeon).", "Together these used 4.8 vCPU-hours."]}}